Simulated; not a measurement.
{"formula": "HfPtGa6", "space_group": "R-3m", "property": "orbital make-up of the electronic states", "method": {"name": "r²SCAN, with Löwdin's projections of the states", "program": "our DFT code", "known_error": "In our tests on 61 crystals, our DFT code and VASP agreed within 0.05 eV on a centre and 1 point on a share nine times in ten, but another choice of orbitals often changes a share by 10 to 60% of itself, and typically moves a centre by 0.1 eV, or by 0.3 for an early metal's d and 0.7 for a metal's p."}, "notes": ["Our DFT code projects the states on free atoms' orbitals, made orthogonal by Löwdin's method, and our own script averages over energy, so counts and shares are approximate.", "A shell's centre is the mean energy of the middle 80% of its filled states, over all its element's atoms, and its marks are the means around their 10% and 90% points. Its count includes its share of the bonds, so a formally empty shell has one too.", "Energies are from the Fermi level, and states are counted down to −12 eV, or −17 for Hf 5d, Ga 4s and Ga 4p. A shell may have gaps between its marks, so its centre is a mean and needn't be a level. Weight in a distant band can pull a mark far out, and the centre too.", "Densities of states are of both spins, and are converged to about 5%, except beside narrow peaks and in dips. Those at the Fermi level are averaged over about 0.1 eV, so beside a steep edge they take in its tail.", "The rest of the states lies in shells that aren't named, such as most elements' outer s, or in no orbital, as between the atoms. Most metals' empty p shells aren't projected on, so their neighbours' counts and shares take in part of that weight.", "These states are calculated without spin–orbit coupling, which would split Hf 5d and Pt 5d."], "values": {"filled_shells": {"Hf 5d": {"electrons_per_atom": 3.2, "centre_eV": -2.55, "lower_mark_eV": -6.8, "upper_mark_eV": -0.5}, "Pt 5d": {"electrons_per_atom": 8.9, "centre_eV": -4.61, "lower_mark_eV": -6.3, "upper_mark_eV": -3.0}, "Ga 4s": {"electrons_per_atom": 1.1, "centre_eV": -6.59, "lower_mark_eV": -10.1, "upper_mark_eV": -2.4}, "Ga 4p": {"electrons_per_atom": 2.0, "centre_eV": -4.03, "lower_mark_eV": -8.8, "upper_mark_eV": -1.1}}, "states_at_the_fermi_level_per_eV_per_atom": 0.28, "mean_states_per_eV_per_atom_in_ranges_from_the_fermi_level": {"−1.5 to 0 eV": 0.29, "−0.3 to 0 eV": 0.26, "0 to 0.3 eV": 0.3, "0 to 1.5 eV": 0.37}, "shares_at_the_fermi_level_percent": {"Ga 4p": 47, "Hf 5d": 34, "Ga 4s": 10, "Pt 5d": 5, "the rest": 3}, "states_at_the_fermi_level_per_eV_per_atom_of_its_element": {"Hf 5d": 0.78, "Pt 5d": 0.12, "Ga 4s": 0.038, "Ga 4p": 0.18}}, "structure": {"cell": {"a": 8.663, "c": 6.757}, "sites": [["Hf", "3a", 0, 0, 0], ["Pt", "3b", 0, 0, 0.5], ["Ga", "18h", 0.1487, 0.8513, 0.65]], "relaxed_in": "r²SCAN", "starting_structure": "a calculated one from the Alexandria database"}, "ground_state": {"method": "r²SCAN", "program": "our DFT code", "energy_above_hull_meV_per_atom": 101, "magnetic_order": "none"}, "notes_on_the_results": {"notes": ["Within 1.5 eV of the Fermi level the density of states, per eV and atom and averaged over about 0.1 eV, is highest (0.64) at the upper end of that range. Within 1.5 eV of the Fermi level it is lowest (0.25) at −0.15 eV."]}, "run_times": {"this_property": ["Our DFT code, r²SCAN single point with density of states (8 atoms, 7×7×7 k-mesh, 13×13×13 k-mesh for the density of states): 21 s on 16 vCPUs (Intel Xeon)."]}}